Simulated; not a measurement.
{"formula": "Zn3(PO4)2", "space_group": "P2_1/c", "property": "Bader charges", "method": {"name": "r²SCAN, with Bader's analysis of the density", "program": "our DFT code", "known_error": "In our tests on over 100 crystals, our DFT code's and VASP's mean charges of an element differed by 0.01 e in the median, and by about 0.3 e at most, in perchlorates, where our DFT code's match a calculation with all the electrons."}, "notes": ["Sites are numbered by element in the order of the structure's list, and are given only where an element's atoms differ by 0.05 e or more.", "A Bader charge is not an oxidation state: in a salt it's usually smaller, and in an alloy it also counts how the atoms share the space.", "Our own script averages the atoms' charges, and gives any maximum of the density on a bond between two like atoms of a non-metal or metalloid to those atoms.", "The remaining notes are on the crystal's structure and ground state.", "The gap in r²SCAN is typically 20 to 30% too narrow, by our tests."], "structure": {"cell": {"a": 5.042, "b": 8.426, "c": 8.656, "beta": 119.97}, "sites": [["Zn", "2a", 0, 0, 0], ["Zn", "4e", 0.0419, 0.1386, 0.6187], ["P", "4e", 0.3367, 0.6912, 0.3046], ["O", "4e", 0.184, 0.6425, 0.7487], ["O", "4e", 0.1923, 0.5794, 0.1411], ["O", "4e", 0.2753, 0.6315, 0.4503], ["O", "4e", 0.3167, 0.1976, 0.1261]], "relaxed_in": "r²SCAN", "starting_structure": "a calculated one from the Materials Project"}, "values": {"mean_charges_e": {"Zn": 1.44, "P": 3.88, "O": -1.51}, "charges_of_unlike_sites_e": {"Zn1": 1.48, "Zn2": 1.42}, "mean_basin_volumes_Å3": {"Zn": 10.0, "P": 2.8, "O": 15.1}}, "ground_state": {"method": "r²SCAN", "program": "our DFT code", "energy_above_hull_meV_per_atom": 0, "magnetic_order": "none"}, "run_times": {"this_property": ["Our DFT code, r²SCAN single point with Bader charges (26 atoms, 144 k-points): 16 s on 16 vCPUs (AMD EPYC)."]}}